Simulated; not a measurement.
{"film": "amorphous In–Ga–Zn oxide (In:Ga:Zn = 1:3:6)", "defect": "one added H", "method": "Plane-wave PAW DFT in VASP 6.6.1, with the potentials In_d, Ga_d_GW, Zn, O and H, at 450 eV, in a periodic amorphous cell of about 72 metal atoms, made self-consistent at the one k-point (¼, ¼, ¼). Each run begins with a rough one in PBEsol, which in a charged cell gives a BRMIX warning, as it starts from neutral atoms. Every run is a single point at a structure that r²SCAN relaxed in our DFT code, in a cell that a learned potential had quenched. A defect's structure is a minimum from a search about one site. It needn't be the lowest there, nor its charge the stable one. The cell has one defect for about 100 O, and a uniform background cancels any charge. Its O are matched to the perfect film's by the least movement, which also names any vacant site, and a distance from the defect is from the nearest of that site and its H. r²SCAN and LAK are meta-GGAs, and HSE06 is a screened hybrid. A shift is a core electron's binding energy, as XPS sees it, less its element's mean in the perfect cell. An initial-state shift has no hole, and is that of the depth of r²SCAN's 1s level, for the metals too. A shift with the hole comes from the cost in total energy of taking an electron from one atom's O 1s, In 3d, Ga 2p or Zn 2p shell and out of the cell, while the valence electrons relax, without spin, and the atoms and the other core electrons are held. That cost less the 1s level's depth is set against its mean over eight O, or two atoms of that metal, drawn at random from the perfect cell, and the difference is added to the initial-state shift. A defect's cell is aligned with the perfect one on the levels of the half of the atoms that lie furthest from the defect. The atoms described are any hydroxyl's O, the nearest metal to any H on metal and, where electrons are trapped, the nearby metal or pair of metals whose spheres gain most s electrons in r²SCAN. Beside an H, those must also match the metals that hold the electrons in our DFT code. If that leaves no O or no metal, the most changed one is added, which is that within 4 Å whose 1s level the defect moves most, up or down. In, Ga and Zn count as bonded to O within 2.65, 2.35 and 2.5 Å, and to H within 2.45, 2.2 and 2.25, and H to O within 1.3.", "film's_making": "The film is modelled by 8 cubic, periodic and stoichiometric cells of 154 atoms, with no surface and no hydrogen of their own. A learned potential cooled each from a melt, at 10 K/ps from 1,900 to 700 K, at no pressure. r²SCAN relaxed the cells to zero pressure, though a cube keeps a shear stress of about 1 GPa, and aged them: it put a vacancy (neutral, and +2) or a proton at each O, or a hydride beside each metal atom, relaxed, undid that and relaxed again, and kept any form that was over 0.04 eV lower with no O–O or metal–metal bond. A wider search can still find lower ones. A sputtered or ALD film isn't made so, and its structure may differ.", "known_errors": "An initial-state shift can have the wrong sign beside a defect: in our first 450 or so defects, r²SCAN's hole added 0.4 to 1.0 eV at a hydroxyl, and took 0.3 to 1.0 eV from a metal with trapped electrons, 0.2 ± 0.1 from a hydride's metal and 0.1 ± 0.2 from an O beside a vacancy. Beside a charged defect that was alone, with no free carriers, the shifts would be roughly 0.2 eV higher for each positive charge and lower for each negative one, which can be 100% of them, and that isn't added. The few drawn atoms leave the zero of the shifts with a hole unsure by about 0.04 eV, or 8% of a shift of 0.5 eV. In five defects' cells, a cutoff of 600 eV or four k-points moved r²SCAN's shifts by at most 0.01 eV, or 2% of their mean size. Between gases, such shifts were within about 5% of those of PySCF with all electrons, though each metal had only two or three gases. No larger cell was tried, and no second code has repeated a film.", "lab_check": "Against hydroxyls' measured O 1s shifts in eight crystalline hydroxides and oxyhydroxides, r²SCAN's were 14% (0.16 eV) off on average, mostly too small, which passes our bar of 25%. LAK's and HSE06's were 12% off. In amorphous InGaZnO₄, ZnGa₂O₄ and ZnAl₂O₄, seven separations of O 1s from a metal's line, less the same in that metal's own oxide, were 92% (0.23 eV) off in r²SCAN, which misses that bar, though the sources themselves scatter by 0.1 to 0.3 eV. The shifts of metal–metal bonds in GaSe and InSe had the right sign and were 33% too small, but are too few for a test. No shift at a vacancy or a hydride was checked.", "series": "XPS shifts: added H atoms in amorphous In–Ga–Zn oxide (In:Ga:Zn = 1:3:6)", "cell": {"name": "cell 2, site 124", "atoms_with_no_defect": "In7 Ga21 Zn42 O84", "side_Å": 12.38, "film's_density_g/cm³": 5.44}, "charge": "+1", "hydrogen_is": "a hydroxyl", "atoms_within_4_Å_of_the_defect_or_described_below,_by_their_numbers_in_this_cell,_xyz_in_Å": "H 154: 0.00 0.00 0.00; O 133: 0.03 0.63 0.75; O 150: -0.33 -0.78 -1.49; Zn 45: -0.61 1.06 -2.02; Ga 9: 1.76 0.80 1.39; Ga 11: -1.93 1.10 1.06; Ga 25: 1.33 -1.53 -1.46; O 122: 2.31 -1.05 0.07; Zn 52: -1.72 -1.87 -0.51; O 113: -1.73 1.99 -0.67; O 106: -2.50 -0.70 0.82; O 124: -0.08 -2.73 0.97; Zn 51: 1.61 -2.08 1.62; O 149: 0.88 2.50 -1.81; O 81: 2.88 1.67 0.23; O 107: 1.77 -0.49 2.80; O 148: -1.53 1.37 2.82; Zn 44: 0.09 0.55 3.63; O 76: 1.49 2.05 2.80; In 1: -0.42 3.75 -0.52; O 112: 1.15 -3.35 -1.70; Ga 18: -2.76 -1.54 2.44", "about_this_form": ["The film doesn't go back once this defect is undone, so its changes include a lasting rearrangement."], "atoms": [{"line": "O 1s of atom 133", "is": "a hydroxyl's O", "neighbours_(and_how_many_O_each_metal_has)": "Ga at 1.85 Å (5 O), Ga at 2.04 Å (5 O); H at 0.982 Å", "from_the_defect_Å": 0.98, "in_the_perfect_film": "Ga at 1.92 Å (5 O), Zn at 1.96 Å (4 O), Zn at 1.97 Å (5 O), Zn at 2.09 Å (5 O)", "moved_from_there_Å": 2.88, "initial-state_shift_in_r²SCAN_eV": 0.36, "of_which_the_change_from_the_perfect_film_eV": 0.44, "shift_with_the_hole_eV": {"r²SCAN": 1.1, "LAK": 1.23, "HSE06": 1.1}}, {"line": "Zn 2p of atom 44", "is": "the most changed metal within 4 Å", "neighbours": "O at 1.92, 1.98, 2.15, 2.22 and 2.30 Å; nearest metal Ga at 2.80 Å", "from_the_defect_Å": 3.67, "in_the_perfect_film": "O at 1.94, 1.96, 1.97, 2.27 and 2.28 Å; nearest metal Zn at 2.99 Å", "moved_from_there_Å": 0.04, "initial-state_shift_in_r²SCAN_eV": -0.32, "of_which_the_change_from_the_perfect_film_eV": 0.26, "shift_with_the_hole_eV": {"r²SCAN": -0.25, "LAK": -0.25, "HSE06": -0.24}}], "other_atoms_within_4_Å": {"columns": "the atom (and its neighbours), its distance from the defect in Å, its initial-state shift in r²SCAN, and the change in that from the perfect film, in eV", "rows": ["O 150 (GaZn2) 1.71 0.44 0.10", "Zn 45 (4 O) 2.36 0.16 0.02", "Ga 9 (5 O) 2.38 0.25 0.18", "Ga 11 (5 O, was 4 O) 2.46 -0.13 -0.18", "Ga 25 (4 O) 2.50 0.24 -0.04", "O 122 (Ga2Zn2) 2.53 0.17 -0.23", "Zn 52 (5 O) 2.60 0.31 0.02", "O 113 (InGaZn2) 2.72 0.24 -0.32", "O 106 (Ga2Zn) 2.73 0.13 -0.24", "O 124 (GaZn3) 2.90 -0.05 -0.16", "Zn 51 (4 O) 3.09 -0.01 -0.01", "O 149 (InGaZn2) 3.21 0.22 0.01", "O 81 (Ga3) 3.34 0.33 0.56", "O 107 (GaZn3, was Ga2Zn2) 3.35 0.31 0.82", "O 148 (GaZn3, was GaZn2) 3.49 -0.65 -0.29", "O 76 (GaZn3) 3.78 -0.20 0.23", "In 1 (5 O) 3.81 0.13 -0.09", "O 112 (Ga2Zn) 3.92 -0.19 -0.10", "Ga 18 (4 O) 3.99 0.17 -0.09"]}, "initial-state_shifts_in_r²SCAN_of_the_cell's_83_O_other_than_a_hydroxyl's": {"mean_change_from_the_perfect_film_of_the_11_within_4_Å_eV": 0.03, "greatest_eV": {"here": 0.86, "at_the_same_sites_in_the_perfect_film": 0.78}, "number_over_+0.8_eV": {"here": 1, "at_the_same_sites_in_the_perfect_film": 0}}, "rough_addition_to_the_shifts_beside_the_defect_if_it_were_alone,_with_no_background_or_free_carriers,_as_a_point_charge_in_the_film's_calculated_static_permittivity_eV": 0.23, "mean_seconds_for_one_hole_on_16_vCPUs,_with_the_last_two_starting_from_r²SCAN's_orbitals": {"the start in PBEsol": 204, "r²SCAN": 264, "LAK": 358, "HSE06": 2320}, "run_times": ["r²SCAN ground state, with core levels and field gradients, in VASP, 2 runs (154 to 155 atoms): 357 to 486 s each on 16 vCPUs (AMD EPYC, Intel Xeon).", "single points with a core hole in r²SCAN, then LAK, then HSE06, in VASP, 2 runs (155 atoms): 2,977 to 3,317 s each on 16 vCPUs (AMD EPYC).", "LAK ground state, with core levels and field gradients, in VASP (155 atoms): 565 s on 16 vCPUs (Intel Xeon).", "HSE06 ground state, with core levels and field gradients, in VASP (155 atoms): 1,575 s on 16 vCPUs (AMD EPYC)."]}